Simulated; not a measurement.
{"formula": "ThTi2O6", "space_group": "C2/m", "property": "orbital make-up of the electronic states", "method": {"name": "r²SCAN, with Löwdin's projections of the states", "program": "our DFT code", "known_error": "In our tests on 61 crystals, our DFT code and VASP agreed within 0.05 eV on a centre and 1 point on a share nine times in ten, but another choice of orbitals often changes a share by 10 to 60% of itself, and typically moves a centre by 0.1 eV, or by 0.3 for an early metal's d and 0.7 for a metal's p."}, "notes": ["Our DFT code projects the states on free atoms' orbitals, made orthogonal by Löwdin's method, and our own script averages over energy, so counts and shares are approximate.", "A shell's centre is the mean energy of the middle 80% of its filled states, over all its element's atoms, and its marks are the means around their 10% and 90% points. Its count includes its share of the bonds, so a formally empty shell has one too.", "What a shell has below the lowest energy that is counted, as in the 2s bands of N, O and F, is left out, so its count can be short.", "Energies are from the valence-band top, and states are counted down to −12 eV. A shell may have gaps between its marks, so its centre is a mean and needn't be a level. Weight in a distant band can pull a mark far out, and the centre too.", "The shares of the highest filled and the lowest empty state are means over any states that are degenerate with them. Those within 0.3 eV can differ, since a flatter band nearby can outweigh that state.", "In reality the 5f states of Th are much changed by spin–orbit coupling and by correlation, which are left out, so their figures are only a rough guide.", "The rest of the states lies in shells that aren't named, such as most elements' outer s, or in no orbital, as between the atoms. Most metals' empty p shells aren't projected on, so their neighbours' counts and shares take in part of that weight.", "The d shell of Th is wide enough to take in part of the neighbours' states, so its weight in the filled states can be too high.", "The f shell of Th is empty in the free atom, so its count is mixed in from other states, and its weight in the filled states depends much on the projection.", "These states are calculated without spin–orbit coupling, which would split Th 5f and Th 6d.", "The remaining notes are on the crystal's structure and ground state.", "In a wide-gap oxide of Ti, V, Nb, Ta, Mo or W, the gap in r²SCAN is typically 0 to 15% below the measured edge of absorption, by our tests."], "values": {"filled_shells": {"Th 6d": {"electrons_per_atom": 1.3, "centre_eV": -2.88, "lower_mark_eV": -4.0, "upper_mark_eV": -1.0}, "Th 5f": {"electrons_per_atom": 0.6, "centre_eV": -1.54, "lower_mark_eV": -3.1, "upper_mark_eV": -0.4}, "Ti 3d": {"electrons_per_atom": 1.9, "centre_eV": -2.95, "lower_mark_eV": -4.1, "upper_mark_eV": -1.3}, "O 2p": {"electrons_per_atom": 4.8, "centre_eV": -2.03, "lower_mark_eV": -3.8, "upper_mark_eV": -0.5}}, "shares_within_0.3_eV_of_the_valence_band_top_percent": {"O 2p": 89, "Th 5f": 3, "Ti 3d": 1, "Th 6d": 1, "the rest": 5}, "shares_within_0.3_eV_of_the_conduction_band_bottom_percent": {"Ti 3d": 88, "O 2p": 8, "Th 5f": 2, "Th 6d": 1, "the rest": 1}, "shares_of_the_highest_filled_state_percent": {"O 2p": 91, "Th 5f": 3, "Th 6d": 1, "Ti 3d": 1, "the rest": 5}, "shares_of_the_lowest_empty_state_percent": {"Ti 3d": 91, "O 2p": 5, "Th 6d": 3}}, "structure": {"cell": {"a": 9.852, "b": 3.823, "c": 7.05, "beta": 119.07}, "sites": [["Th", "2a", 0, 0, 0], ["Ti", "4i", 0.1765, 0, 0.6062], ["O", "4i", 0.0237, 0, 0.6879], ["O", "4i", 0.2791, 0, 0.4056], ["O", "4i", 0.3439, 0, 0.8899]], "relaxed_in": "r²SCAN", "starting_structure": "a measured one from the Crystallography Open Database"}, "ground_state": {"method": "r²SCAN", "program": "our DFT code", "energy_above_hull_meV_per_atom": 0, "magnetic_order": "none"}, "run_times": {"this_property": ["Our DFT code, r²SCAN single point with density of states (9 atoms, 8×8×8 k-mesh, 17×17×17 k-mesh for the density of states): 37 s on 16 vCPUs (AMD EPYC)."]}}